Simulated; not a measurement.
{"formula": "Ba3Sc4O9", "space_group": "R-3m", "property": "vacancy", "of": {"defect": "Ba vacancy", "site": ["Ba", "6c", 0, 0, 0.4211], "charge": 0}, "method": {"name": "r²SCAN supercell, relaxed in a fixed cell", "program": "dft", "known_error": "In 25 pure metals the vacancy's energy was 0.3 eV from the measured one on average and up to 1.1 eV off, and five vacancies other than O's in compounds with a gap were 0.2 to 1.1 eV too low; no alloy or metallic compound was checked, and of magnetic compounds only two oxides, whose O vacancies were 0.3 and 0.9 eV too high."}, "notes": ["It is in a supercell of 64 atoms that repeats every 10.4 Å.", "In the compound the chemical potential of Ba is at most its element's, and wherever it is lower, the vacancy costs less by as much.", "Only the neutral defect was calculated, though in a crystal with a gap a charged one may cost less.", "An element's sites are numbered in the order in which the structure lists them.", "The remaining notes are on the crystal's structure and ground state.", "The gap in r²SCAN is typically 20 to 30% too narrow, by our tests."], "caution": "Some of these results are doubtful; see the notes after them.", "structure": {"cell": {"a": 5.789, "c": 23.816}, "sites": [["Ba", "3a", 0, 0, 0], ["Ba", "6c", 0, 0, 0.4211], ["Sc", "6c", 0, 0, 0.1577], ["Sc", "6c", 0, 0, 0.2821], ["O", "9e", 0.5, 0, 0], ["O", "18h", 0.1614, 0.8386, 0.7769]], "relaxed_in": "r²SCAN", "starting_structure": "a calculated one, made by putting other elements into a structure from the Materials Project or the Crystallography Open Database and relaxing it with the learned potential PET-OMat"}, "values": {"formation_energy_with_its_atom_put_in_its_element_eV": 8.1, "the_same_with_no_atom_moved_eV": 9.21, "element_as": "bcc Ba (space group Im-3m)", "change_of_net_moment_muB": null}, "ground_state": {"method": "r²SCAN", "program": "dft", "energy_above_hull_meV_per_atom": 0, "magnetic_order": "none"}, "notes_on_the_results": {"notes": ["Of the sites that DFT relaxed, the cheapest is Ba2.", "Relaxing moves the nearest atoms: 9 O by 0.13 Å outwards on average.", "It has no moment. A state with 1.5 μB lies 0.03 eV lower in this cell. It was set aside, since it lies higher once each has its estimated correction for band filling. That estimate is rough for such a vacancy, so its moment is unsure. The crystal's gap in r²SCAN is 3.97 eV, and the vacancy leaves 2.0 holes in the valence band or near it. Electrons or holes crowd the band of so small a cell, and an estimate of that, 0.34 eV, has been taken off the energy. Even so, the vacancy's energy can lie 0.5 eV from a lone one's.", "Many real oxides, nitrides and halides trap a hole on one or two anions beside a cation's vacancy, and a functional without exact exchange tends to spread it. So such a vacancy's empty levels may lie much deeper in the gap, and nothing here shows that it is a shallow acceptor.", "One Ba lies 7.0 Å away, about as far as the supercell reaches, yet its bond to one O, which is 5.9 Å from the defect, goes from 3.14 to 3.26 Å. So the distortion may be that of the defect and its copies together, and a lone one's may differ. A learned potential (PET-OMat) gave DFT its first guesses, and found no other low minimum by pushing the atoms around this vacancy. Seven further starting structures for DFT had a new bond between two of the vacancy's anions. Those gave no clearly lower form. Also relaxed: Ba2 from a starting structure with bonded anions, 0.41 eV higher (its largest move is O's 1.58 Å and its shortest new contact is O–O at 1.49 Å); Ba2 from a starting structure with bonded anions, 0.61 eV higher (its largest move is O's 0.84 Å and its shortest new contact is O–O at 1.51 Å); Ba2 from a starting structure with bonded anions, 0.72 eV higher (its largest move is O's 0.81 Å and its shortest new contact is O–O at 1.50 Å); Ba1 from its first guess, 0.73 eV higher; Ba1 from a starting structure with bonded anions, 1.49 eV higher; Ba1 from a starting structure with bonded anions, 1.61 eV higher; Ba1 from a starting structure with bonded anions, 1.64 eV higher."]}, "run_times": {"this_property": ["The learned potential PET-OMat, relaxations of a supercell with a vacancy (63 atoms, 2 defect positions): 52 s on 16 vCPUs (AMD EPYC).", "r²SCAN relaxation in a fixed cell, 12 runs (9 k-points): from 15 s (63 atoms, 5 steps) to 46 s (63 atoms, 10 steps) on 16 vCPUs (AMD EPYC), summing to 6.0 min.", "r²SCAN single point, 20 runs (63 atoms): from 17 s (9 k-points, spin-polarised) to 39 s (3×3×3 k-mesh) on 16 vCPUs (AMD EPYC), summing to 9.4 min.", "r²SCAN single point, 4 runs: from 5 s (16 atoms, 36 k-points) to 33 s (63 atoms, 9 k-points) on 4 vCPUs (AMD EPYC), summing to 65 s.", "Together these used 4.4 vCPU-hours.", "Its runs, timed or not, include those on the perfect crystal, but not any shared ones behind its element's energy."]}}